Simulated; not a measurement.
{"formula": "Cu2ZnO4", "space_group": "Pbcm", "property": "relaxed structure and formation energy", "method": {"name": "r²SCAN", "program": "dft", "known_error": "On oxides and halides in our tests, it missed measured formation enthalpies by 0.07 eV per atom and volumes by 1% on average. Its competing phases and elements may have used any of our builds. Put on one zero, their energies agreed within 0.13 meV per atom in nine of ten, but about one magnetic run in fifty ended in another state."}, "notes": ["A learned potential took the relaxation's first steps, and DFT finished it. No distortion of lower symmetry was looked for, except any that an order of spins or orbitals brings, so the crystal may be unstable against one.", "The hull is built from a list of measured and predicted phases of these elements, in the same method. Most of those were relaxed by a learned potential and then loosely by DFT, which in a few left the potential's cell as it was.", "In our tests the cohesive energies of 22 transition metals missed by 0.4 eV per atom on average, and a compound carries its elements' errors in proportion.", "A label such as O1 counts that element's sites, in the structure's order.", "The formation energy is relative to fcc Cu, hcp Zn and O₂ molecules.", "The gap of an oxide of Zn, Cd, In or tetravalent Sn in r²SCAN is often half the real one."], "caution": "Some of these results are doubtful; see the notes after them.", "structure": {"cell": {"a": 3.038, "b": 9.821, "c": 9.125}, "sites": [["Cu", "8e", 0.1563, 0.1152, 0.0691], ["Zn", "4d", 0.3636, 0.8482, 0.25], ["O", "4c", 0.5074, 0.25, 0], ["O", "4d", 0.1414, 0.2008, 0.25], ["O", "8e", 0.1344, 0.0436, 0.616]], "relaxed_in": "r²SCAN", "before_relaxation": {"source": "a calculated one from the Materials Project", "space_group": "Pbcm", "cell": {"a": 3.121, "b": 9.92, "c": 9.276}, "sites": [["Cu", "8e", 0.1705, 0.1145, 0.0688], ["Zn", "4d", 0.33, 0.8456, 0.25], ["O", "4c", 0.5194, 0.25, 0], ["O", "4d", 0.1803, 0.2017, 0.25], ["O", "8e", 0.1302, 0.0422, 0.6162]]}}, "values": {"formation_energy_eV_per_atom": -0.863, "energy_above_hull_meV_per_atom": 68, "cohesive_energy_eV_per_atom": 3.81, "band_gap_eV": 0.32, "gap_is_direct": false, "least_direct_gap_eV": 0.52, "density_g_per_cm3": 6.26, "volume_Å3_per_atom": 9.72, "magnetic_order": "none", "dimensions_of_bonding": 3, "is_polar": false, "nearest_neighbours_Å": {"Cu–O": 1.81, "Zn–O": 2.09}, "neighbours": {"Cu": "5 O (4 at 1.81 to 1.85 and 1 at 2.46 Å) [1 more O at 2.69 Å]", "Zn": "8 O (6 at 2.09 to 2.23 and 2 at 2.51 Å)", "O1": "4 Cu (2 at 1.81 and 2 at 2.46 Å, the nearest two 108° apart) and 2 Zn at 2.51 Å", "O2": "2 Cu at 1.85 Å (126° apart) and 2 Zn at 2.09 and 2.11 Å", "O3": "2 Cu at 1.83 and 1.84 Å (97° apart) and 2 Zn at 2.22 and 2.23 Å"}, "shortest_distances_of_other_pairs_Å": {"Cu–Cu": 2.76, "Zn–Zn": 3.04, "Cu–Zn": 3.16}, "lowest_mixture_of_other_formulas": [{"formula": "Cu3O4", "space_group": "P2_1/c", "share_of_atoms": 0.667, "formation_energy_eV_per_atom": -0.668, "structure_is_by_analogy": true}, {"formula": "ZnO", "space_group": "P6_3mc", "share_of_atoms": 0.286, "formation_energy_eV_per_atom": -1.636, "structure_is_from": "the Materials Project"}, {"formula": "O2", "space_group": "C2/m", "share_of_atoms": 0.048, "formation_energy_eV_per_atom": -0.028, "structure_is_from": "the Materials Project"}], "energy_above_that_mixture_meV_per_atom": 52}, "notes_on_the_results": {"notes": ["With a gap as narrow as this crystal's, r²SCAN can put the wrong valley lowest, as it does in Ge.", "Through its 5 O, Cu shares edges with 2 Cu and 4 Zn, and corners with 5 Cu (Cu–O–Cu 89 to 163°) and 2 Zn. Through its 8 O, Zn shares faces with 2 Zn, edges with 8 Cu, and corners with 4 Cu and 2 Zn.", "The crystal lies 68 meV per atom above another structure of this formula, one from the Materials Project in space group Fd-3m. That structure has a formation energy of −0.931 eV per atom and 10.1 Å³ per atom, and is listed with 14 atoms in its primitive cell. On its own mesh of k-points, that structure's gap is 0.3 eV in r²SCAN (a full calculation may find another magnetic order, and a gap that differs by about 1 eV).", "No lower state came from starting with parallel or opposed spins.", "The band gap is indirect, from a point near k = (0, 0.27, 0) to the zone-boundary point k = (0.5, 0, 0). The least direct gap lies at the zone-boundary point k = (0.5, 0, 0). Here k is in the reciprocal axes of the conventional cell."]}, "run_times": {"relaxation_and_ground_state": ["The learned potential PET-MAD, first guess at the structure, which DFT may not use (28 atoms): 15 s on 4 vCPUs (AMD EPYC).", "r²SCAN single point, 2 runs (28 atoms): 18 s (84 k-points, light settings) and 38 s (40 k-points, spin-polarised) on 4 vCPUs (AMD EPYC).", "r²SCAN single point, 4 runs (28 atoms): from 10 s (144 k-points) to 22 s (84 k-points, spin-polarised, light settings) on 16 vCPUs (AMD EPYC), summing to 58 s.", "r²SCAN relaxation (28 atoms, 84 k-points, 5 steps): 13 s on 16 vCPUs (AMD EPYC).", "r²SCAN single point with band energies, 2 runs (28 atoms, 90 k-points): 10 s (bands at 25 k-points) and 21 s (bands at 121 k-points) on 16 vCPUs (AMD EPYC).", "Together these used 32 vCPU-minutes."]}}